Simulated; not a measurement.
{"formula": "Mn3Pd12Bi", "space_group": "P4/mmm", "property": "magnetocrystalline anisotropy and orbital moments", "method": {"name": "r²SCAN with spin–orbit coupling, in the projected form, by second variation, summed by tetrahedra", "program": "dft", "known_error": "On 20 ferromagnetic metals in our tests, given their measured structures and orders, it had the measured easy direction for 16 and the anisotropy constant within a factor of two for 10, but another order can reverse its sign. r²SCAN has no unique form for spins that can tilt. On 60 random magnets with small cells, in the DFT code but with smearing, older PAW data and coarser k-meshes, the spin–orbit part in its multicollinear form, which we trust less, differed from the projected form's by a median of 21%, and had the other sign for 6. In the projected form, second variation came within 10% of self-consistent runs for 56 of the 58 of those that had both."}, "notes": ["The anisotropy is for 0 K, and includes the dipolar energy. We haven't tested the orbital moments against measurements.", "An element's sites are numbered as they come in the structure.", "The remaining notes are on the crystal's structure and ground state.", "r²SCAN can give a metal moments that are too large, or that the real one lacks, and can choose the wrong order."], "caution": "Some of these results are doubtful; see the notes after them.", "structure": {"cell": {"a": 3.965, "c": 15.721}, "sites": [["Mn", "1a", 0, 0, 0], ["Mn", "2g", 0, 0, 0.2418], ["Pd", "1c", 0.5, 0.5, 0], ["Pd", "1d", 0.5, 0.5, 0.5], ["Pd", "2h", 0.5, 0.5, 0.2433], ["Pd", "4i", 0, 0.5, 0.121], ["Pd", "4i", 0, 0.5, 0.3649], ["Bi", "1b", 0, 0, 0.5]], "relaxed_in": "r²SCAN", "starting_structure": "a calculated one from the Alexandria database"}, "values": {"anisotropy_constant_MJ_per_m3": 0.071, "anisotropy_energy_meV_per_magnetic_atom": 0.036, "easy_axis": "c", "direction_is_clear_of_the_k_point_error": false, "spin_magnetisation_T": 0.7, "orbital_moments_μB": {"spins along c": {"Mn1": 0.012, "Mn2": 0.013, "Pd1": 0.025, "Pd2": 0.006, "Pd3": 0.013, "Pd4": 0.022, "Pd5": 0.014}, "spins along a": {"Mn1": 0.012, "Mn2": 0.016, "Pd1": 0.028, "Pd2": 0.007, "Pd3": 0.017, "Pd4": 0.019, "Pd5": 0.01}}}, "ground_state": {"method": "r²SCAN", "program": "dft", "energy_above_hull_meV_per_atom": 4, "magnetic_order": "ferromagnetic", "kind_of_order_is_decided_in_this_method": false}, "notes_on_the_results": {"notes": ["Spin–orbit coupling is added to the collinear state by second variation. In r²SCAN the spin moments within atomic spheres are Mn1 4.17, Mn2 4.22, Pd1 0.31, Pd2 0.03, Pd3 0.20, Pd4 0.26, Pd5 0.12 μB. The magnetic atoms are taken to be those of Mn1 and Mn2.", "The easy axis comes out as c. Spins at right angles to it, along a, cost 0.0364 meV per magnetic atom more, so K = 0.071 MJ/m³, to within about 0.052 from the k-points and how they are summed. K is too near its error, so which direction is easier isn't settled.", "In meV per magnetic atom, the energy along a less that along c is made of +0.0288 from spin–orbit coupling in second variation with smearing, +0.0383 from removing the smearing and −0.0307 from the dipolar fields between the atoms (without a sample's shape). Half the change in each element's spin–orbit energy is Mn −0.0043, Pd −0.0762, Bi +0.1100. That splits what two elements cause together equally between them, and would add up to the first part if second order were exact. The shares leave out what removing the smearing adds, so they are at best a rough guide to which element causes the anisotropy.", "Orbital moments are means over a site's atoms, projected on orthogonalised (Löwdin) atomic orbitals, in second variation, and positive where parallel to the atom's spin.", "The anisotropy field 2|K|/M would be 0.253 T and the hardness 0.42, but no field, magnetic hardness or energy product is given as a value, since K's sign isn't settled.", "The elements' parts nearly cancel, so second variation may be far off a self-consistent result.", "The dipolar part is summed over the spin density of the run without spin–orbit coupling. It leaves out each atom's field on itself, taking an atom to be all the points that lie nearest to it.", "In its projected form, r²SCAN sees the spin density only along the direction that is being tested, so a tilt of the spins away from that direction has no exchange field.", "The finest k-mesh has 5,400 points. The directions' energies are summed on it by tetrahedra, which have no smearing but converge more slowly with the k-mesh. The density, the spin and orbital moments and the elements' shares have a Gaussian smearing of 0.1 eV. The PAW data and the cutoff, of 528 eV, are the defaults of the DFT code.", "The remaining notes are on the crystal's structure and ground state.", "The magnetic order is undecided, since the lowest states are too close to rank with confidence."]}, "run_times": {"this_property": ["r²SCAN single point (16 atoms, 200 k-points, spin-polarised): 49 s on 8 vCPUs (Intel Xeon).", "NumPy and SciPy, dipolar sum over the spin density: 10 s on 8 vCPUs (Intel Xeon).", "r²SCAN single point with force-theorem magnetic anisotropy, continued from the converged state, 2 runs (16 atoms, 200 k-points, spin-polarised): 9.6 min (1,600-point k-mesh for the non-self-consistent bands) and 24 min (5,400-point k-mesh for the non-self-consistent bands) on 8 vCPUs (Intel Xeon).", "Together these used 4.6 vCPU-hours."]}}